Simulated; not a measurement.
{"material": "amorphous SiO₂/largely crystalline HfO₂ with an oxide layer of Bi, at 3.6×10¹⁴ cations/cm²", "family": "thinner and thicker dipole layers between amorphous silica and largely crystalline hafnia", "design": {"dopant": "Bi", "codopant": null, "share": 50, "cations": 4}, "added_cations_1e14_per_cm2": {"Bi": 3.63}, "method": "Learned potentials made this structure. NEP89 quenched the two films, and PET-MAD relaxed them, and then, with every mass set to 25 u, melted the middle of the stack at 5000 K, held it at 3200 K for 4.5 ps, cooled it to 1400 K in 9 ps and then to 100 K, and relaxed it. r²SCAN at 500 eV (PAW, Γ point, dipole correction) then relaxed it for up to 12 steps, towards 0.12 eV/Å. Atoms tagged 0 stayed where the potentials put them, and those tagged 2 moved as one body. The undoped stacks' and crystalline oxides' values were calculated beforehand in the DFT code, with the same PAW files. A threshold shift is the vacuum step of a blank, which is the same stack with a layer of HfO₂, less this stack's. The blank's layer has as many cations as this one. What HSE06 adds to the blank is taken from a blank with eight. No cell was tested for whether bonds still join the silica to the hafnia.", "check_against_measurements": "At this dose the method failed its check. With La, Al and Y, mean shifts from the blank were 0.165 V off, where predicting no shift gives 0.166, though the three came out in the measured order. From the stack with no layer, which wasn't the check's zero, they were 0.05 V off. The measured values were interpolated or scaled from other doses, and the other elements and quantities are unchecked at this one. No measured shift was compared for Bi.", "limits": "There is no silicon channel, gate metal or fixed charge, and the layer was put at the interface by hand. The potentials have no explicit long-range electrostatics. PET-MAD's energies favour large dipoles more than r²SCAN's do, so it probably exaggerates differences between layers. The slab's free faces can set its gap. The melt's height is fixed by an assumed volume for each oxide, which the added thickness mostly repeats.", "note": "This is one small glass. Its step scatters from glass to glass by 0.6 to 1.2 V, depending on the layer, so only the mean of many is a prediction. A state's shares are as the DFT code divides it among the atoms, and another division would give other shares.", "zero_of_the_shifts": "The blank only adds HfO₂ to HfO₂, which should shift nothing, yet its vacuum step lies 0.21 ± 0.05 V from that of the stack with no layer, for an unknown cause. So the zero of these shifts is unsure by about that much, and those from the blank were mostly more negative than the measured ones.", "threshold_shift_of_all_cells_V": {"mean": -0.483, "standard_error": 0.069, "cells": 128, "mean_from_the_stack_with_no_layer": -0.269}, "r2SCAN": {"vacuum_step_hafnia_less_silica_eV": -1.72, "slab_gap_eV": 3.127, "highest_filled_state_shares": {"Si": 0.03, "O": 0.96, "Hf": 0.0, "Bi": 0.01}, "lowest_empty_state_shares": {"Si": 0.02, "O": 0.39, "Hf": 0.03, "Bi": 0.55}, "threshold_shift_V": 0.143, "largest_force_left_eV_per_angstrom": 0.106, "dopants": {"Bi": {"effective_coordination_number": 3.43, "oxygen_bond_angstrom": 2.169, "share_of_its_oxygens_on_Si": 0.69, "share_of_its_oxygens_on_Hf": 0.38}}, "Si_O_Si_bridges": 41, "oxygens_on_one_Si": 14, "O_O_bonds": 0}, "structure_from_the_learned_potentials": {"cell_angstrom": [10.5, 10.5, 28.0], "elements": "Si O O O O Si O Si O O O O O O O O Si O O O O Si Si O Si Si Si Si O O O O O O O O O Si O O O Si Si O O O Si O Si Si Si Si O O Si O O O O O O O Si Si O O Si Si O Si O O O O O O O Hf O O O O O O Hf Hf Hf Hf Hf Hf Hf O O Hf Hf Hf Hf Hf Hf Hf Hf Hf Hf O O O O O Hf O O O Hf O O Hf O O O O O O O O O O O O O Hf O O Hf O O O O O Hf O O O O O Bi Bi O O O O O O Bi Bi", "tags": "0000011001100101111111111000100010000001101111100111010010010100111111102211121211121211122221211111122122122111212211122212221222112222111221121111111111", "positions_angstrom": [[9.438, 1.567, 7.298], [3.667, 6.087, 7.457], [10.252, 8.343, 5.677], [7.912, 2.169, 7.451], [0.241, 3.894, 8.579], [0.453, 4.632, 15.906], [6.566, 1.545, 13.67], [0.986, 3.529, 7.205], [6.335, 0.138, 7.212], [8.423, 4.97, 12.554], [5.56, 9.464, 9.832], [3.45, 8.221, 8.98], [4.907, 9.695, 5.32], [3.145, 3.936, 11.036], [9.073, 8.654, 8.177], [1.647, 7.999, 15.26], [0.332, 7.692, 14.231], [6.556, 0.662, 11.347], [9.712, 4.502, 14.912], [3.51, 8.799, 16.816], [0.466, 5.272, 10.806], [6.015, 7.982, 10.419], [7.597, 0.982, 12.513], [1.943, 4.406, 15.356], [9.95, 4.841, 9.645], [6.342, 1.71, 7.567], [2.511, 9.424, 8.39], [1.383, 8.343, 5.881], [0.734, 6.442, 13.348], [2.467, 2.821, 7.328], [5.47, 8.047, 7.261], [5.261, 2.635, 6.751], [8.569, 2.249, 12.151], [9.355, 0.16, 6.517], [1.267, 4.969, 6.531], [10.402, 2.577, 6.442], [9.43, 6.233, 8.917], [3.481, 10.419, 5.732], [10.253, 1.352, 8.692], [1.717, 10.224, 9.498], [6.336, 3.501, 11.907], [2.72, 5.62, 6.211], [5.519, 2.737, 13.144], [8.62, 4.017, 10.197], [5.998, 1.695, 9.122], [5.351, 6.742, 9.548], [3.247, 2.339, 11.171], [7.583, 8.795, 5.932], [6.082, 9.27, 6.397], [5.511, 0.561, 10.161], [2.858, 9.181, 15.291], [9.029, 7.713, 9.501], [2.229, 6.995, 5.447], [10.324, 0.288, 11.169], [9.071, 9.065, 6.588], [2.196, 9.582, 5.162], [1.651, 1.958, 10.795], [1.453, 8.596, 7.487], [3.56, 4.339, 5.544], [7.563, 7.763, 10.153], [3.37, 10.364, 7.372], [9.842, 8.32, 10.801], [4.518, 7.212, 8.269], [3.714, 2.834, 6.231], [8.438, 10.094, 12.686], [9.457, 7.425, 15.131], [9.796, 9.492, 11.956], [7.965, 3.709, 11.666], [4.046, 2.193, 12.655], [0.706, 0.898, 9.976], [3.998, 1.082, 10.423], [3.457, 1.497, 5.301], [0.302, 9.801, 20.812], [3.806, 2.027, 21.02], [1.988, 5.984, 18.99], [0.182, 8.979, 13.226], [5.533, 3.405, 19.2], [7.305, 0.555, 22.4], [5.593, 5.888, 18.716], [7.301, 9.801, 20.813], [4.241, 3.666, 16.977], [3.599, 6.171, 17.086], [2.089, 3.476, 19.124], [5.553, 6.962, 22.831], [7.377, 4.814, 18.686], [3.804, 0.553, 22.399], [8.969, 2.065, 17.615], [7.249, 9.987, 18.681], [1.983, 7.4, 17.545], [2.053, 8.392, 21.296], [9.054, 3.145, 21.316], [9.052, 4.519, 22.785], [2.054, 1.705, 22.836], [9.035, 7.45, 17.414], [5.553, 8.392, 21.296], [0.253, 10.1, 18.687], [4.034, 5.035, 15.236], [5.648, 2.158, 17.583], [5.699, 7.221, 17.191], [3.762, 4.731, 18.68], [3.869, 10.071, 18.643], [7.302, 5.812, 22.41], [3.802, 5.812, 22.41], [0.274, 8.563, 17.386], [9.052, 6.961, 22.831], [5.552, 9.766, 22.763], [5.421, 6.459, 15.378], [2.051, 4.519, 22.785], [5.554, 3.144, 21.317], [5.58, 0.699, 19.069], [0.435, 5.974, 16.909], [0.072, 3.529, 17.095], [0.303, 5.811, 22.409], [3.413, 5.759, 13.409], [3.801, 4.552, 20.831], [0.304, 0.555, 22.399], [7.303, 0.924, 17.176], [3.867, 8.825, 14.104], [2.053, 0.591, 18.566], [0.302, 4.553, 20.829], [5.553, 4.52, 22.784], [7.304, 4.554, 20.83], [2.183, 8.645, 19.141], [0.303, 2.03, 21.02], [9.056, 9.764, 22.764], [2.052, 6.961, 22.829], [10.48, 0.869, 17.043], [3.803, 7.275, 21.014], [0.302, 7.275, 21.012], [9.053, 8.391, 21.296], [5.431, 8.638, 18.937], [9.094, 3.396, 19.2], [2.055, 3.144, 21.316], [9.054, 1.704, 22.838], [7.303, 7.275, 21.013], [7.305, 2.03, 21.022], [5.301, 3.72, 14.408], [8.954, 8.645, 19.128], [0.383, 4.714, 18.802], [5.556, 1.704, 22.838], [2.054, 9.766, 22.764], [2.184, 0.112, 15.263], [7.31, 8.595, 17.138], [3.798, 9.8, 20.811], [2.103, 1.699, 16.657], [8.024, 5.682, 14.462], [5.559, 7.787, 11.953], [7.355, 3.421, 17.243], [8.996, 0.673, 19.073], [7.474, 6.113, 17.023], [9.164, 5.947, 18.841], [4.154, 0.906, 17.052], [3.516, 7.627, 12.43], [1.489, 4.568, 12.466]]}, "structure_after_r2SCAN": {"cell_angstrom": [10.5, 10.5, 28.0], "elements": "Si O O O O Si O Si O O O O O O O O Si O O O O Si Si O Si Si Si Si O O O O O O O O O Si O O O Si Si O O O Si O Si Si Si Si O O Si O O O O O O O Si Si O O Si Si O Si O O O O O O O Hf O O O O O O Hf Hf Hf Hf Hf Hf Hf O O Hf Hf Hf Hf Hf Hf Hf Hf Hf Hf O O O O O Hf O O O Hf O O Hf O O O O O O O O O O O O O Hf O O Hf O O O O O Hf O O O O O Bi Bi O O O O O O Bi Bi", "tags": "0000011001100101111111111000100010000001101111100111010010010100111111102211121211121211122221211111122122122111212211122212221222112222111221121111111111", "positions_angstrom": [[9.438, 1.567, 7.298], [3.667, 6.087, 7.457], [10.252, 8.343, 5.677], [7.912, 2.169, 7.451], [0.241, 3.894, 8.579], [0.488, 4.668, 15.741], [6.563, 1.551, 13.641], [0.986, 3.529, 7.205], [6.335, 0.138, 7.212], [8.352, 4.909, 12.468], [5.594, 9.445, 9.764], [3.45, 8.221, 8.98], [4.907, 9.695, 5.32], [3.179, 3.917, 10.944], [9.073, 8.654, 8.177], [1.712, 8.014, 15.142], [0.393, 7.719, 14.12], [6.484, 0.583, 11.374], [9.737, 4.581, 14.76], [3.566, 8.835, 16.654], [0.424, 5.248, 10.801], [6.041, 7.976, 10.384], [7.571, 0.945, 12.483], [1.984, 4.442, 15.197], [9.929, 4.83, 9.626], [6.342, 1.71, 7.567], [2.511, 9.424, 8.39], [1.383, 8.343, 5.881], [0.789, 6.48, 13.225], [2.467, 2.821, 7.328], [5.47, 8.047, 7.261], [5.261, 2.635, 6.751], [8.527, 2.202, 12.06], [9.355, 0.16, 6.517], [1.267, 4.969, 6.531], [10.402, 2.577, 6.442], [9.43, 6.233, 8.917], [3.481, 10.419, 5.732], [10.253, 1.352, 8.692], [1.709, 10.215, 9.499], [6.296, 3.43, 11.776], [2.72, 5.62, 6.211], [5.514, 2.716, 13.052], [8.594, 3.985, 10.114], [6.046, 1.687, 9.134], [5.367, 6.733, 9.53], [3.257, 2.323, 11.103], [7.583, 8.795, 5.932], [6.082, 9.27, 6.397], [5.512, 0.534, 10.125], [2.911, 9.207, 15.138], [9.042, 7.709, 9.492], [2.229, 6.995, 5.447], [10.297, 0.317, 11.139], [9.071, 9.065, 6.588], [2.196, 9.582, 5.162], [1.657, 1.95, 10.78], [1.453, 8.596, 7.487], [3.56, 4.339, 5.544], [7.589, 7.736, 10.17], [3.37, 10.364, 7.372], [9.862, 8.334, 10.776], [4.518, 7.212, 8.269], [3.714, 2.834, 6.231], [8.436, 10.071, 12.663], [9.526, 7.472, 15.024], [9.804, 9.513, 11.919], [7.924, 3.656, 11.566], [4.036, 2.159, 12.594], [0.707, 0.901, 9.961], [3.995, 1.065, 10.344], [3.457, 1.497, 5.301], [0.368, 9.826, 20.635], [3.872, 2.052, 20.844], [2.047, 6.006, 18.83], [0.241, 9.03, 13.159], [5.596, 3.423, 19.025], [7.371, 0.58, 22.224], [5.664, 5.906, 18.549], [7.367, 9.826, 20.637], [4.29, 3.693, 16.818], [3.67, 6.205, 16.932], [2.152, 3.494, 18.947], [5.619, 6.987, 22.655], [7.451, 4.834, 18.512], [3.87, 0.578, 22.223], [9.022, 2.079, 17.438], [7.309, 10.014, 18.503], [2.052, 7.426, 17.39], [2.119, 8.417, 21.12], [9.12, 3.17, 21.14], [9.118, 4.544, 22.609], [2.12, 1.73, 22.659], [9.1, 7.477, 17.254], [5.619, 8.417, 21.12], [0.306, 10.131, 18.517], [4.08, 5.078, 15.086], [5.707, 2.182, 17.405], [5.77, 7.241, 17.039], [3.827, 4.758, 18.513], [3.927, 10.099, 18.472], [7.368, 5.836, 22.234], [3.868, 5.837, 22.234], [0.341, 8.584, 17.248], [9.118, 6.986, 22.655], [5.618, 9.791, 22.587], [5.487, 6.485, 15.219], [2.117, 4.544, 22.608], [5.62, 3.169, 21.14], [5.644, 0.728, 18.895], [0.506, 5.996, 16.754], [0.116, 3.553, 16.916], [0.369, 5.836, 22.233], [3.445, 5.773, 13.264], [3.867, 4.577, 20.654], [0.37, 0.58, 22.223], [7.361, 0.939, 16.999], [3.904, 8.839, 13.945], [2.113, 0.618, 18.397], [0.368, 4.578, 20.653], [5.619, 4.545, 22.608], [7.37, 4.578, 20.654], [2.265, 8.67, 18.978], [0.369, 2.055, 20.844], [9.122, 9.789, 22.588], [2.118, 6.986, 22.653], [10.54, 0.888, 16.875], [3.869, 7.3, 20.838], [0.368, 7.3, 20.836], [9.119, 8.416, 21.12], [5.493, 8.661, 18.764], [9.157, 3.413, 19.024], [2.121, 3.169, 21.14], [9.12, 1.729, 22.662], [7.369, 7.3, 20.837], [7.371, 2.054, 20.845], [5.322, 3.742, 14.28], [9.017, 8.68, 18.961], [0.451, 4.731, 18.629], [5.622, 1.729, 22.662], [2.12, 9.791, 22.588], [2.23, 0.132, 15.098], [7.374, 8.614, 16.974], [3.864, 9.825, 20.635], [2.162, 1.722, 16.48], [8.038, 5.766, 14.323], [5.568, 7.798, 11.911], [7.414, 3.448, 17.065], [9.049, 0.708, 18.905], [7.544, 6.129, 16.856], [9.237, 5.97, 18.676], [4.206, 0.936, 16.884], [3.521, 7.644, 12.283], [1.539, 4.557, 12.394]]}, "run_times": ["melt and quench of 2 cells with the learned potential PET-MAD, 64 runs (154 atoms): 1,754 to 5,091 s each on 4 vCPUs (AMD EPYC, Intel Xeon).", "r²SCAN relaxation, 128 runs (154 atoms): 95 to 1,143 s each on 16 vCPUs (AMD EPYC, Intel Xeon).", "HSE06 single point, 4 runs (154 atoms): 344 to 1,081 s each on 16 vCPUs (AMD EPYC, Intel Xeon)."]}